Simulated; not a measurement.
{"fragment": "H", "formula": "H", "covered_by": "dmpd*, 2 in the cell, or 1.2 a nm²", "abbreviations": {"dmpd": "2,4-dimethylpentadienyl, C7H11"}, "face": "Ru(10-15)", "about": "Part of a network of reactions for the thermal atomic layer deposition of Ru on itself. The slab was cut from the crystal at rev-vdW-DF2's lattice (a = 2.711, c = 4.276 Å), and is 7.2 Å thick, with its lowest 50% of atoms held. It has narrow (0001) terraces, between steps of both close-packed sorts. In rev-vdW-DF2's tests of this slab with Cl, CO and an adatom, a finer k-mesh than the energies' moved an energy of adsorption by up to 0.01 eV (0.6%), a wider cell (where the site was the same) by 0.01 eV (0.6%), and more held layers by 0.13 eV (7.0%), where the percentages are of those energies' mean size.", "method": "Plane-wave PAW DFT in our DFT code. rev-vdW-DF2 made the structures and vibrations, from starts that learned potentials proposed, and r²SCAN+rVV10, optB88-vdW and RPBE are single points on those structures. optB88-vdW is close kin to rev-vdW-DF2, so their agreement shows little. RPBE has no dispersion, so it binds large fragments too weakly, to the slab and to each other. A star marks what is adsorbed. Energies are electronic, with no zero-point energy unless they say so. PET-MAD ran with D3 dispersion. The slab is Ru100, with its lowest 50 atoms held, in a cell of 1.69 nm² by 25 Å, with a dipole correction. Its k-mesh is 2×2 shifted for structures and 2×2 shifted for energies, which are extrapolated from a Gaussian smearing of 0.2 eV. Each energy had a search for lower electronic states. rev-vdW-DF2's also tested for a magnet, and the other methods have spin only where it found one. In a bond or a structure the slab's atoms are marked (s) and the layer's (l), and z is from the slab's highest atom under the layer alone. Atoms count as bonded within 1.22 times the sum of their covalent radii plus 0.1 Å, and hollows of different stacking aren't told apart. Wavenumbers are with the slab held still, so by the reduced mass the stretch of a bond to one of its atoms is too low, by up to about half where that atom is much the lighter. The layer is held still too, so the stretch of a heavy atom's bond to one of its light atoms can be several times too low. The layer's copies are spectators, and whatever the equation names is added to them. Every structure has that same count, which stay whole on the slab but are arranged anew, and its energy is taken against the layer alone, as its own search arranged it, which needn't be the lowest way. What is added can squeeze the spectators into the rest of a small cell, which can cost more than on a wide face at this coverage. Only a metal atom that is added, bare or in a complex, may bond to spectators, and not if one of its ligands is their like. Any other bond to one counts as another species, and so as another step. Whether such a layer would form, or last at a process's temperature, isn't tested here.", "the_layer_alone_in_rev-vdW-DF2": {"copies_by_their_bonds": {"C to 1 Ru (×3); C to 2 Ru (×2)": 1, "C to 1 Ru (×2); C to 2 Ru (×3)": 1}}, "known_errors": ["Against 9 binding energies of H, O and small molecules on Ru, Rh and Ir, derived from measurements, the mean absolute error was 0.33 eV (29% of the mean size) in rev-vdW-DF2, 0.49 (43%) in r²SCAN+rVV10, 0.33 (29%) in optB88-vdW and 0.29 (25%) in RPBE. In rev-vdW-DF2, all of them were too strong. RPBE's error is mostly that of NH₃ and two alkanes, which it binds too weakly or not at all. In rev-vdW-DF2, 7 differences between them of over 0.2 eV (0.61 on average) were 25% off, and 100% had the right sign. So rev-vdW-DF2 missed our pass mark (0.2 eV and 25%, with differences under 50% off and 85% right in sign). Trends between faces are barely tested. No measured case had a halogen, a precursor or a large ligand, or was on Mo or a compound.", "That check is of clean faces. Among spectators only two values were checked, water's binding among O on Ru and CO's barrier to burning among O on Rh (with 0.44 of a layer, against the measured 0.5), and the mean absolute error was 0.18 eV (20% of the mean size) in rev-vdW-DF2, 0.33 (37%) in r²SCAN+rVV10, 0.18 (21%) in optB88-vdW and 0.27 (30%) in RPBE. These are too few for a pass.", "A lower arrangement may exist. A fragment that is no step's reactant has seldom had such a start.", "Of 161 random states and tops on covered faces, a search twice as long from another seed found one lower by over 0.1 eV for 29 (18%), by 1.12 eV at most, and only a higher one for 25. It found one for 1 of the 2 that had none.", "In 14 random cases with no spin in the narrower cells, VASP's r²SCAN+rVV10 gave the saddles' heights over their two ends within 0.008 eV of this program's on average (1.0% of their mean size), and 0.04 eV at worst."], "search": "The learned potential PET-MAD relaxed 66 starts, and then 32 changes to the lowest. Some were set aside, as it bonded to a spectator (6 starts). Another learned potential relaxed the lowest again. DFT relaxed 4 of the proposed structures.", "reaction": "0.5 H2(g) → H*", "its_energy_eV": {"covered": {"rev-vdW-DF2": -0.64, "r²SCAN+rVV10": -0.75, "optB88-vdW": -0.61, "RPBE": -0.55, "range": "0.20 eV, 31% of their mean size (0.14 eV without RPBE)", "signs": "agree"}, "clean": {"rev-vdW-DF2": -0.64, "r²SCAN+rVV10": -0.76, "optB88-vdW": -0.61, "RPBE": -0.53}}, "rise_from_the_clean_face_eV": {"rev-vdW-DF2": 0.0, "r²SCAN+rVV10": 0.0, "optB88-vdW": 0.0, "RPBE": -0.02, "range": "0.02 eV, of values near zero (0.00 eV without RPBE)", "signs": "too near zero to tell"}, "in_rev-vdW-DF2": {"bonded": "H to 2 Ru", "bonded_on_the_clean_face": "H to 2 Ru", "bonds_to_the_slab_Å": {"H1–Ru(s)": [1.8, 1.81]}, "bader_charge_e": -0.29, "work_function_eV": {"the_layer_alone": 4.01, "with_it": 4.05}, "wavenumbers_cm-1": "309 1089 1296", "to_the_nearest_spectators_Å": ["H1–H(l) 2.44", "H1–H(l) 5.07"], "structure_Å": "H1 0.00 0.00 0.95; Ru(s) -0.26 1.42 -0.15; Ru(s) 1.04 -0.95 -0.17; H(l) -0.80 1.99 2.10; H(l) 3.77 3.21 2.05"}, "notes": ["Some of the clean face's values are from a cell of another width."], "run_times": ["a search for a fragment's layers with the learned potential PET-MAD (190 atoms): 2,740 s on 16 vCPUs (AMD EPYC).", "anneals by molecular dynamics, and relaxations with a learned potential, and not DFT (136 atoms): 121 s on one shared H100.", "relaxations with a learned potential, and not DFT, 2 runs (136 to 137 atoms): 1 to 2 s each on one shared H100.", "rev-vdW-DF2 relaxation of a slab in our DFT code, 8 runs (136 to 137 atoms): 342 to 864 s each on 16 vCPUs (AMD EPYC, Intel Xeon).", "rev-vdW-DF2 single point on a slab in our DFT code, with a search for lower electronic states, 4 runs (136 to 137 atoms): 202 to 1,314 s each on 16 vCPUs (AMD EPYC, Intel Xeon).", "a search for a fragment's poses with the learned potential PET-MAD (101 atoms): 103 s on 16 vCPUs (AMD EPYC).", "a search for a fragment's poses among spectators with the learned potential PET-MAD (137 atoms): 477 s on 16 vCPUs (Intel Xeon).", "r²SCAN+rVV10 single point on a slab in our DFT code, with a search for lower electronic states, 2 runs (136 to 137 atoms): 352 to 408 s each on 16 vCPUs (AMD EPYC).", "optB88-vdW single point on a slab in our DFT code, with a search for lower electronic states, 2 runs (136 to 137 atoms): 75 to 154 s each on 16 vCPUs (AMD EPYC, Intel Xeon).", "RPBE single point on a slab in our DFT code, with a search for lower electronic states, 2 runs (136 to 137 atoms): 82 to 118 s each on 16 vCPUs (AMD EPYC, Intel Xeon).", "rev-vdW-DF2 force constants of an adsorbate by finite differences in our DFT code (137 atoms): 431 s on 16 vCPUs (Intel Xeon)."]}